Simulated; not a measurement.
{"material": "amorphous Ge₄₀Te₃₇S₂₃", "nominal_atomic_percent": {"Ge": 40.0, "S": 23.0, "Te": 37.0}, "how_its_cells_were_made": "A learned potential (a NEP) cooled 6 melts of about 100 atoms (starting temperature 1200 K) at 0.7 K/ps, under 0.3 GPa, and another, PET-MAD, annealed them. VASP, in r²SCAN+rVV10 without spin, then relaxed each glass's atoms and volume at 0 K. The melts were cooled under a load, which was chosen to bring six trial glasses near their measured densities. So fast a quench leaves more disorder than a real glass has, and the composition may really crystallise or unmix.", "cells": 6, "density": {"method": "The volume that VASP's r²SCAN+rVV10 gave after the learned potential's quench.", "known_error": "It was about 4% under the measured density in 32 chalcogenide glasses and films.", "g_per_cm3": 4.72}, "thermal_conductivity": {"method": "Calculated by the harmonic theory of Allen and Feldman, in r²SCAN+rVV10 without spin, by our plane-wave PAW DFT code. That relaxed each cell's atoms again at its volume, to 0.003 eV/Å, and found its force constants by perturbation theory, at 300 eV and Γ. They were interpolated to 4×4×4 wavevectors, with the long-ranged forces of the Born charges. Those forces are left out in cells 1, 3 and 4, and the levels there are smeared by 0.05 eV. A mode's diffusivity sums its couplings to the others by the heat flux, and we gave that sum's delta function a Gaussian's standard deviation of 0.4 to 0.41 meV, which is four spacings of the lower half of the modes. The modes have Bose–Einstein statistics, and the structure is frozen at every temperature. Anharmonicity, the long free paths of sound waves, any electrons' heat and a film's interfaces are left out.", "known_error": "It usually reads low, and it failed its check on changes. For about 35 chalcogenide glasses and films at room temperature, it gave a median of about 0.75 of the measured value, and 0.6 to 1.15 for eight in ten. Most bulk selenides read about 0.7, as did Ge₂Sb₂Te₅, the best-measured film, while one laboratory's films and two Te-rich glasses mostly read high. It followed the changes among bulk Ge–Ga–Se glasses, but among like tellurides it did worse than assuming none. Other temperatures are unchecked, and many such glasses soften or crystallise below 600 K.", "numerical_tests": "In tests on about ten chalcogenide cells, another k-point moved the value at 300 K by up to 4%, and the recommended 500 eV by about 1% at most. Leaving out the Born charges' forces lowered it by 2 to 6%. VASP's force constants, with our own sum, gave 7% more in one cell. Twice the atoms moved GeSe₂'s by −1 ± 3%.", "at_300_k_w_per_m_k": 0.158, "its_standard_error_over_the_cells": 0.004, "by_cell_at_300_k_w_per_m_k": {"1": 0.164, "2": 0.175, "3": 0.16, "4": 0.148, "5": 0.155, "6": 0.145}, "thermal_diffusivity_at_300_k_mm2_per_s": 0.119, "by_temperature_w_per_m_k": {"100 K": 0.144, "150 K": 0.152, "200 K": 0.155, "250 K": 0.157, "300 K": 0.158, "400 K": 0.159, "500 K": 0.159, "600 K": 0.16}, "notes_on_the_results": {"cautions": ["Cell 4: Its response to a field was very uneven, or off by over 10% by the program's estimate, so it was run again without the field."]}}, "minimum_thermal_conductivity": {"method": "Cahill and Pohl's formula, for comparison, with the speeds of sound from Voigt's averages of VASP's r²SCAN+rVV10 elastic constants. For those a learned potential proposed how the ions follow a strain.", "known_error": "It reads high. For about 35 chalcogenides, the value at 300 K was a median 1.3 times the measured one, and 1.1 to 2.1 for eight in ten. Such cells' Young's moduli average about 14% under the measured ones, so the speeds are probably a little low.", "longitudinal_and_transverse_speeds_km_per_s": [2.6, 1.45], "at_300_k_w_per_m_k": 0.32, "at_high_temperature_w_per_m_k": 0.32}, "thermodynamics": {"method": "Our harmonic sums over the same r²SCAN+rVV10 modes of our DFT code, at constant volume.", "known_error": "They weren't checked against measurements. They leave out anharmonicity, expansion, the glass transition and the configurational entropy.", "heat_capacity_j_per_g_k": {"100 K": 0.206, "150 K": 0.244, "200 K": 0.264, "250 K": 0.275, "300 K": 0.281, "400 K": 0.288, "500 K": 0.292, "600 K": 0.294}, "vibrational_entropy_at_300_k_j_per_k_and_mole_of_atoms": 40.6, "zero_point_energy_mev_per_atom": 27.7}, "vibrations": {"method": "Our sums over the same harmonic r²SCAN+rVV10 modes and Allen–Feldman diffusivities of our DFT code, with the cells pooled. A participation ratio is 1 where all atoms share a mode's energy equally.", "known_error": "They weren't checked against measurements. In four cells of various glasses, VASP's wavenumbers agreed within about 5 cm⁻¹ (root mean square). So small a cell describes the lowest band poorly, and overstates a localised mode's participation ratio.", "columns": ["per cent of the modes", "their mean diffusivity in mm²/s", "per cent of the conductivity at 300 K", "their mean participation ratio at Γ", "per cent of the infrared intensity at Γ, by the Born charges of cells 2, 5 and 6"], "by_wavenumber_per_cm": {"0 to 50": [14.8, 0.327, 43.1, 0.37, 3.0], "50 to 100": [26.9, 0.163, 38.7, 0.4, 8.9], "100 to 150": [17.4, 0.072, 10.9, 0.26, 14.6], "150 to 200": [13.7, 0.032, 3.7, 0.17, 12.0], "200 to 250": [10.8, 0.026, 2.3, 0.1, 13.3], "250 to 300": [4.3, 0.012, 0.4, 0.05, 10.3], "300 to 350": [5.2, 0.011, 0.4, 0.05, 19.5], "350 to 400": [5.9, 0.012, 0.5, 0.05, 16.4], "400 to 450": [1.0, 0.003, 0.0, 0.03, 2.0]}}, "dielectric_response": {"method": "Perturbation theory in r²SCAN+rVV10 by our DFT code, on one shifted k-point, with the ions' part from the harmonic modes at Γ. One soft mode can dominate that part in a cell, so these are medians over cells 2, 5 and 6.", "known_error": "These weren't checked against measurements, and defect levels in a quenched cell's gap can inflate them. In 99 chalcogenide cells the electronic constant was a median 6% above that of a method in VASP, and the static one 9%. In cells 2, 5 and 6, the program warned that the k-points may be too few for this response.", "electronic_dielectric_constant": 12.8, "static_dielectric_constant": 23.2, "mean_born_charges_e": {"Ge": 2.28, "S": -2.19, "Te": -1.12}}, "run_times": ["r²SCAN+rVV10 relaxation, perturbation theory and Allen–Feldman sums in our DFT code, 3 runs (100 atoms): 789 to 882 s each on 16 vCPUs (AMD EPYC).", "r²SCAN+rVV10 relaxation, perturbation theory with a field and Allen–Feldman sums in our DFT code, 4 runs (100 atoms): 779 to 899 s each on 16 vCPUs (AMD EPYC)."]}